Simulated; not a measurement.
{"formula": "NaScVBr6", "space_group": "P-31c", "property": "relaxed structure and formation energy", "method": {"name": "r²SCAN+U+rVV10 (U = 1 eV on V)", "program": "dft", "known_error": "On oxides and halides with a U in our tests, it missed measured formation enthalpies by 0.03 eV per atom and volumes by 2% on average. Its competing phases and elements may have used any of our builds. Put on one zero, their energies agreed within 0.13 meV per atom in nine of ten, but about one magnetic run in fifty ended in another state."}, "notes": ["A learned potential took the relaxation's first steps, and DFT finished it. No distortion of lower symmetry was looked for, except any that an order of spins or orbitals brings, so the crystal may be unstable against one.", "The hull is built from a list of measured and predicted phases of these elements, in the same method. Most of those were relaxed by a learned potential and then loosely by DFT, which in a few left the potential's cell as it was.", "The energies of the metals with a U, and of O₂, F₂ and Cl₂, each have a shift that is fitted to measured formation enthalpies.", "Our list of phases has no other structure of this formula, so none was compared.", "In our tests on five chlorides and bromides, the gap in r²SCAN with a U was up to 1.5 eV too narrow.", "r²SCAN+U+rVV10 can choose the wrong magnetic order, or give one to a crystal that really has none."], "caution": "Some of these results are doubtful; see the notes after them.", "values": {"formation_energy_eV_per_atom": -1.657, "energy_above_hull_meV_per_atom": 14, "band_gap_eV": 2.16, "gap_is_direct": false, "least_direct_gap_eV": 2.19, "density_g_per_cm3": 3.96, "volume_Å3_per_atom": 27.91, "magnetic_order": "ferromagnetic", "kind_of_order_is_decided_in_this_method": false, "net_moment_μB_per_formula_unit": 3.0, "dimensions_of_bonding": 3, "is_polar": false, "nearest_neighbours_Å": {"V–Br": 2.64, "Sc–Br": 2.65, "Na–Br": 2.93}, "neighbours": {"Na": "6 Br at 2.93 Å [NaBr₆ octahedron]", "Sc": "6 Br at 2.65 Å [ScBr₆ octahedron, angles 86 to 93°]", "V": "6 Br at 2.64 Å [VBr₆ octahedron, angles 86 to 93°]", "Br": "1 V at 2.64 Å, 1 Sc at 2.65 Å and 1 Na at 2.93 Å"}, "shortest_distances_of_other_pairs_Å": {"Sc–V": 3.88}, "lowest_mixture_of_other_formulas": [{"formula": "ScBr3", "space_group": "R-3", "share_of_atoms": 0.444, "formation_energy_eV_per_atom": -1.954, "structure_is_by_analogy": true}, {"formula": "VBr2", "space_group": "P-3m1", "share_of_atoms": 0.333, "formation_energy_eV_per_atom": -1.209, "structure_is_from": "the Materials Project"}, {"formula": "NaBr", "space_group": "Fm-3m", "share_of_atoms": 0.222, "formation_energy_eV_per_atom": -1.8, "structure_is_from": "the Materials Project"}], "energy_above_that_mixture_meV_per_atom": 14}, "structure": {"cell": {"a": 6.725, "c": 12.827}, "sites": [["Na", "2b", 0, 0, 0], ["Sc", "2c", "1/3", "2/3", 0.25], ["V", "2d", "2/3", "1/3", 0.25], ["Br", "12i", 0.0003, 0.3553, 0.6321]], "relaxed_in": "r²SCAN+U+rVV10 (U = 1 eV on V)", "before_relaxation": {"source": "a calculated one from the Alexandria database", "space_group": "P-31c", "cell": {"a": 6.763, "c": 13.458}, "sites": [["Na", "2b", 0, 0, 0], ["Sc", "2c", "1/3", "2/3", 0.25], ["V", "2d", "2/3", "1/3", 0.25], ["Br", "12i", 0.0039, 0.3605, 0.6368]]}}, "notes_on_the_results": {"notes": ["The lowest orders that were compared lie within 1 meV per magnetic atom of each other, so in this method the crystal would order only below about 10 K, if at all, unless other pairs of spins couple more strongly.", "Through its 6 Br, Na shares corners with 6 Sc and 6 V. Through its 6 Br, Sc shares edges with 3 V, and corners with 6 Na. Through its 6 Br, V shares edges with 3 Sc, and corners with 6 Na.", "The formation energy is relative to bcc Na, hcp Sc (ferromagnetic in r²SCAN+rVV10, unlike the real metal; the moments lower that metal by about 40 meV per Sc atom), V's fitted energy and solid Br₂.", "The magnetic order is undecided, since the lowest states are too close to rank with confidence.", "Occupations of the d shells' natural orbitals, out of 1 for each spin, with U = 1 eV on V: V, majority 0.99 × 3, 0.17 × 2 and minority 0.13 × 2, 0.03 × 3.", "The band gap runs from the top of the valence bands at a point near k = (0.48, −0.08, 0.47) in the majority spin to the bottom of the conduction bands at L in the other. At their nearest, the two edges' k-points lie 0.09 Å⁻¹ apart. The least direct gap within one spin lies at a point near k = (0.54, −0.08, 0.47). Here k is in the reciprocal axes of the conventional cell."]}, "run_times": {"relaxation_and_ground_state": ["The learned potential PET-OMat, first guess at the structure, which DFT may not use (18 atoms): 12 s on 4 vCPUs (AMD EPYC).", "r²SCAN+U+rVV10 single point, 5 runs (18 atoms): from 23 s (18 k-points, light settings) to 40 s (18 k-points, spin-polarised, light settings) on 4 vCPUs (Intel Xeon), summing to 2.8 min.", "r²SCAN+U+rVV10 single point, 6 runs (spin-polarised): from 16 s (36 atoms, 9 k-points, light settings) to 34 s (36 atoms, 16 k-points, light settings) on 16 vCPUs (Intel Xeon), summing to 2.6 min.", "r²SCAN+U+rVV10 relaxation (18 atoms, 32 k-points, spin-polarised, 5 steps): 22 s on 16 vCPUs (Intel Xeon).", "r²SCAN+U+rVV10 single point with band energies, 3 runs (18 atoms, 108 k-points, spin-polarised): from 21 s (bands at 8 k-points) to 32 s (bands at 28 k-points) on 16 vCPUs (Intel Xeon), summing to 76 s.", "Together these used 80 vCPU-minutes."]}}